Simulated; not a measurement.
{"formula": "CaScAs", "space_group": "I4/mmm", "property": "Bader charges", "method": {"name": "r²SCAN, with Bader's analysis of the density", "program": "our DFT code", "known_error": "In our tests on over 100 crystals, our DFT code's and VASP's mean charges of an element differed by 0.01 e in the median, and by about 0.3 e at most, in perchlorates, where our DFT code's match a calculation with all the electrons."}, "notes": ["A Bader charge is not an oxidation state: in a salt it's usually smaller, and in an alloy it also counts how the atoms share the space.", "Our own script averages the atoms' charges, and gives any maximum of the density on a bond between two like atoms of a non-metal or metalloid to those atoms.", "Electrons between the atoms, as in an electride, count as an atom's unless the density has a maximum there.", "The remaining notes are on the crystal's structure and ground state.", "r²SCAN can give a metal moments that are too large, or that the real one lacks, and can choose the wrong order."], "caution": "The crystal's structure or ground state is in some doubt; see the notes after the results.", "structure": {"cell": {"a": 4.311, "c": 15.37}, "sites": [["Ca", "4e", 0, 0, 0.1751], ["Sc", "4c", 0, 0.5, 0], ["As", "4e", 0, 0, 0.3732]], "relaxed_in": "r²SCAN", "starting_structure": "a calculated one, made by putting other elements into a structure from the Materials Project or the Crystallography Open Database and relaxing it with the learned potential PET-OMat"}, "values": {"mean_charges_e": {"Ca": 1.35, "Sc": 0.79, "As": -2.15}, "mean_basin_volumes_Å3": {"Ca": 15.2, "Sc": 17.3, "As": 38.9}}, "ground_state": {"method": "r²SCAN", "program": "our DFT code", "energy_above_hull_meV_per_atom": 14, "magnetic_order": "ferromagnetic", "kind_of_order_is_decided_in_this_method": false}, "notes_on_the_results": {"notes": ["The remaining notes are on the crystal's structure and ground state.", "The magnetic order is undecided, since the lowest states are too close to rank with confidence."]}, "run_times": {"this_property": ["Our DFT code, r²SCAN single point with Bader charges (6 atoms, 784 k-points, spin-polarised): 39 s on 4 vCPUs (AMD EPYC)."]}}